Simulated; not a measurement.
{"formula": "LaMg4Cu", "space_group": "P-62m", "property": "phonon-limited electrical resistivity", "method": {"name": "Harmonic phonons and their coupling to the electrons by linear response in r²SCAN, without spin–orbit coupling, and then the Boltzmann equation, whose result our own script scales to the converged plasma energy", "program": "dft", "known_error": "In our tests it gave 0.35 to 1.6 times the measured resistivities of 37 compounds, and typically 0.85 times."}, "notes": ["The mesh of phonons stands for a supercell 14 Å wide. The electrons' smearing of 0.4 eV, with which the phonons were calculated, can hide a weak charge-density wave. For the sums over the Fermi surface, the phonons and their coupling were interpolated onto a much denser mesh.", "The resistivity that is given without an axis is the inverse of the conductivity's mean over directions, the mean free path is a mean too, and the plasma energy a root mean square.", "In our tests on 20 superconductors, λ in r²SCAN was typically 1.5 times the value inferred from experiment."], "caution": "Some of these results are doubtful; see the notes after them.", "structure": {"cell": {"a": 10.294, "c": 4.562}, "sites": [["La", "3f", 0.4067, 0, 0], ["Mg", "3f", 0.748, 0, 0], ["Mg", "3g", 0.1646, 0, 0.5], ["Mg", "6k", 0.1838, 0.7035, 0.5], ["Cu", "1a", 0, 0, 0], ["Cu", "2c", "1/3", "2/3", 0]], "relaxed_in": "r²SCAN", "starting_structure": "a calculated one from the Materials Project"}, "values": {"resistivity_300K_microohm_cm": 38, "resistivity_by_axis_300K_microohm_cm": {"a": 76, "c": 19}, "resistivity_rise_300K_percent_per_K": 0.36, "resistivity_77K_microohm_cm": 6.7, "resistivity_of_8nm_wire_along_best_of_three_axes_300K_microohm_cm": 24, "current_weighted_mean_free_path_300K_nm": 5.2, "drude_lifetime_300K_fs": 11, "electronic_thermal_conductivity_by_wiedemann_franz_300K_W_per_m_K": 19, "plasma_energy_eV": 3.4, "plasma_energy_by_axis_eV": {"a": 2.4, "c": 4.9}, "root_mean_square_fermi_speed_1e6_m_per_s": 0.41, "states_of_both_spins_at_fermi_level_per_eV_per_atom": 0.62, "electron_phonon_coupling_lambda": 0.35, "transport_electron_phonon_coupling": 0.37, "phonon_energy_below_which_half_of_the_transport_coupling_lies_meV": 12, "phonon_energy_below_which_half_of_the_resistivity_at_77K_lies_meV": 10}, "ground_state": {"method": "r²SCAN", "program": "dft", "energy_above_hull_meV_per_atom": 11, "magnetic_order": "none"}, "notes_on_the_results": {"notes": ["The values aren't for the structure given, but for the one to which it relaxes again in r²SCAN, where its volume is 0.1% larger and its cell's proportions change by 2%.", "In μΩ cm, the resistivity is 1207 times the transport coupling, λ_tr, over the square of the plasma energy in eV, times 0.96 for how fully 300 K excites the phonons, and times 1.02 for the rest: the current favours the states that scatter least, and the bands change within kT of the Fermi level. The rise with temperature and the value at 77 K are by Ziman's formula, which at 77 K lay 10 to 80% above the full Boltzmann equation in our tests.", "The wire is a square one along c, the best of three directions at right angles, whose walls scatter every electron diffusely. Wires in other directions may differ: in our two tests on cubic metals, they gave up to 7% more in NiAl, and about twice as much in ReO₃.", "The mean free path isn't scaled to the converged plasma energy, and its convergence with the mesh for the Fermi surface wasn't checked. With an eighth of the points on the mesh for the Fermi surface, the resistivity comes out 3% lower, and changes by up to 5% along single directions, and the wire's differs by 4%. The full mesh's density of states is within 3% of the converged one. The phonons' own mesh wasn't refined. At q = (0, 0, 0.5) and q = (0.5, 0, 0.5) in the reciprocal axes of the cell that is given, where a distortion would double the primitive cell, the phonons are merely interpolated, so an instability there could be missed.", "The remaining notes are on the crystal's structure and ground state.", "Learned potentials relaxed some other structures of this formula and put them higher, and DFT didn't calculate them, so one may still be lower."]}, "run_times": {"this_property": ["r²SCAN single point (18 atoms, 45 k-points): 26 s on 4 vCPUs (Intel Xeon).", "r²SCAN single point (18 atoms, 275 k-points): 19 s on 16 vCPUs (Intel Xeon).", "r²SCAN relaxation (18 atoms, 128 k-points, 6 steps): 47 s on 16 vCPUs (Intel Xeon).", "r²SCAN DFPT electron–phonon coupling with its ground state, Boltzmann resistivity and Eliashberg equations (18 atoms, 96 k-points, 12-point q-mesh, 2,592-point fine k- and q-mesh): 41 min on 60 vCPUs (Intel Xeon).", "Together these used 42 vCPU-hours."]}}